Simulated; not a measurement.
{"formula": "Zn2PN3", "space_group": "Cmc2_1", "property": "band gap under pressure", "method": {"name": "r²SCAN, from cells of slightly less and more volume with the shape and atoms relaxed, at 0 K", "program": "dft", "known_error": "In our tests of r²SCAN on nine mostly stiff crystals without moments, the gap's dE/d ln V was on average 1.0 eV from the measured one and its dE/dP 7 meV per GPa, though a soft crystal's error per GPa can be many times that."}, "notes": ["The remaining notes are on the crystal's structure and ground state.", "The gap in r²SCAN is typically 20 to 30% too narrow, by our tests."], "structure": {"cell": {"a": 9.329, "b": 5.448, "c": 4.931}, "sites": [["Zn", "8b", 0.1649, 0.1593, 0], ["P", "4a", 0, 0.3401, 0.4871], ["N", "4a", 0, 0.3811, 0.8335], ["N", "8b", 0.1445, 0.1958, 0.4043]], "relaxed_in": "r²SCAN", "starting_structure": "a calculated one from the Materials Project"}, "values": {"gap_slope_with_pressure_meV_per_GPa": 36.9, "gap_slope_with_log_volume_eV": -7.21, "least_direct_gap_slope_with_log_volume_eV": -6.29, "hydrostatic_bulk_modulus_GPa": 196}, "ground_state": {"method": "r²SCAN", "program": "dft", "energy_above_hull_meV_per_atom": 0, "band_gap_eV": 3.12, "magnetic_order": "none"}, "notes_on_the_results": {"notes": ["With 2% less and more volume (steps of 0.02 in ln V), and the shape and atoms relaxed, the pressure changes by +4.09 and −3.74 GPa, which is a bulk modulus of 196 GPa. Each 1% of volume changes a by 0.34%, b by 0.34% and c by 0.32%.", "The r²SCAN gap changes by +144 meV when squeezed and by −144 meV when stretched, so dE/d ln V is −7.21 eV and dE/dP is 36.9 meV per GPa.", "The least direct gap changes by +126 meV when squeezed and by −126 meV when stretched, so its dE/d ln V is −6.29 eV and its dE/dP is 32.2 meV per GPa."]}, "run_times": {"this_property": ["r²SCAN relaxation in a fixed cell, 6 runs (12 atoms, 300 k-points): from 10 s (2 steps) to 38 s (7 steps) on 16 vCPUs (AMD EPYC), summing to 2.2 min.", "r²SCAN single point with band energies, 3 runs (12 atoms): from 8 s (72 k-points, bands at 53 k-points) to 9 s (96 k-points, bands at 53 k-points) on 4 vCPUs (AMD EPYC), summing to 25 s.", "Together these used 36 vCPU-minutes."]}}